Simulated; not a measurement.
{"formula": "AgInCr4S8", "space_group": "F-43m", "property": "magnetic ordering temperature, exchange couplings and magnons", "method": {"name": "r²SCAN fit to collinear orders' energies, with a classical Monte Carlo", "program": "The DFT code and UppASD 6.0.2", "known_error": "On insulators in our tests, it came within a quarter of the measured ordering temperature for 8 of 17, and was mostly too high."}, "notes": ["The couplings are from the energies of collinear orders, with the relaxed crystal held. 11 runs were made, in cells of up to 28 atoms. The k-meshes have 32 to 64 points.", "The magnons are from linear spin-wave theory without anisotropy.", "The Curie–Weiss temperature is much rougher than an ordering temperature, and can have the wrong sign where couplings compete.", "A coupling's neighbours are the number of such pairs that an atom of its first site has, on average.", "With the same couplings, quantum spins S would have mean-field and Curie–Weiss temperatures (S + 1)/S times as large as these classical ones.", "For Cr, Mn, Fe and Ni, r²SCAN's couplings are about 1.2 to 2.2 times too strong (judging by Alaei et al., arXiv:2504.15764). Classical spins order too low, which partly hides that in the temperature.", "The remaining notes are on the crystal's structure and ground state.", "r²SCAN can choose the wrong magnetic order, or give one to a crystal that really has none."], "caution": "The crystal's structure or ground state is in some doubt; see the notes after the results.", "structure": {"cell": {"a": 10.245}, "sites": [["Ag", "4a", 0, 0, 0], ["In", "4c", 0.25, 0.25, 0.25], ["Cr", "16e", 0.6291, 0.6291, 0.6291], ["S", "16e", 0.3891, 0.3891, 0.3891], ["S", "16e", 0.8606, 0.8606, 0.8606]], "relaxed_in": "r²SCAN", "starting_structure": "a calculated one from the Materials Project"}, "values": {"curie_temperature_K": 90, "mean_field_temperature_K": 252, "curie_weiss_temperature_K": 252, "model_keeps_the_order": true, "magnon_bandwidth_meV": 68, "spin_wave_stiffness_meV_Å2": 26, "exchange_stiffness_pJ_per_m": 0.47, "mean_spins_with_what_they_induce_μB": {"Cr": 3.0}, "chief_couplings": [{"pair": "Cr–Cr", "distance_Å": 3.5, "neighbours": 3, "J_meV": 18.0}, {"pair": "Cr–Cr", "distance_Å": 3.74, "neighbours": 3, "J_meV": 7.4}, {"pair": "Cr–Cr", "distance_Å": 7.24, "neighbours": 6, "J_meV": -1.1}, {"pair": "Cr–Cr", "distance_Å": 7.24, "neighbours": 6, "J_meV": -0.8}]}, "ground_state": {"method": "r²SCAN", "program": "dft", "energy_above_hull_meV_per_atom": 0, "magnetic_order": "ferromagnetic"}, "notes_on_the_results": {"notes": ["They are fitted to E = −Σ J e·e over pairs of unit vectors, so a positive J favours parallel spins. There are 5 couplings, out to 7.2 Å, which take in those of longer bonds. Of the couplings, 1 is too small to tell from none, and taken as none. The fit misses the energies by 0.31 meV per spin, where those energies span 51 meV per spin.", "All of one atom's couplings add up to: Cr +65.0 meV.", "In the model this order is stable against every small turn, so no spiral, canting or other order lies lower.", "The remaining notes are on the crystal's structure and ground state.", "The gap depends on the magnetic order: on the k-points of the final runs in r²SCAN, an order with opposed spins at +5.1 meV per Cr has a gap about 0.7 eV wider than the given order's.", "Without a U, the gap in r²SCAN of a compound with moments on an open d shell can be several times too narrow."]}, "run_times": {"this_property": ["r²SCAN single point, 8 runs (spin-polarised): from 18 s (14 atoms, 4×4×4 k-mesh) to 70 s (28 atoms, 36 k-points) on 4 vCPUs (AMD EPYC), summing to 5.7 min.", "r²SCAN single point, 3 runs (28 atoms, spin-polarised): from 21 s (36 k-points) to 27 s (32 k-points) on 16 vCPUs (AMD EPYC), summing to 69 s.", "UppASD, classical Heisenberg Monte Carlo temperature scan with the model's ground state and spin waves (4 spins and 36 couplings per cell, supercells of some thousands of spins): 26 s on 16 vCPUs (AMD EPYC).", "Together these used 48 vCPU-minutes."]}}